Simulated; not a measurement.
{"defect": "a vacancy of As", "place": "4.7 Å into the GaAs from interface 1, the upper cation-terminated (001) face of GaAs under HfO₂", "stack": "HfO₂ on Ga-terminated GaAs(001)", "series": ["the As vacancy in a stack of HfO₂ on Ga-terminated GaAs(001), by its depth at interface 1, the upper cation-terminated (001) face of GaAs under HfO₂"], "model": "The clean cell has 215 atoms and is 11.3 × 11.3 Å in the plane. It repeats 15 Å of GaAs and 13 Å of amorphous HfO₂, with no vacuum. The cell is a periodic stack of 15 Å of GaAs(001), at its own r²SCAN lattice in the plane, and 13 Å of amorphous HfO₂, of about 9.5 g/cm³. The channel's two faces have 30 Ga–O and 2 Ga–H bonds. The film has just enough oxygen to close every shell. The learned potentials NEP89 and PET-MAD melted the film and cooled it over about 160 ps, with restraints that kept the faces' chosen bonds, the layers and a small dipole, and kept it from crystallising. It was chosen from several such quenches for a clean gap and a weak field in the channel, in r²SCAN. r²SCAN made and undid 12 defects in it, to let it settle, and relaxed its atoms and its period. A real interface has many local structures, and this is only one model.", "method": "Plane-wave PAW DFT in our DFT code, with waves that fade out about a cutoff of 510 eV and end at 561, the one k-point (¼, ¼, ¼) and 0.01 eV of Gaussian smearing. The meta-GGA r²SCAN and the screened hybrid HSE06 each relaxed all the atoms, at a fixed lattice. The learned potential PET-MAD, which knows no charge, relaxed 74 starts near this site and proposed 32 forms. Rough neutral single points, and then the relaxed states' orbitals, suggested which charges could be stable with the Fermi level between about -0.3 and 1.5 eV on HSE06's scale below. No charge past ±4 was tried, nor past ±2 in a cell that differs from the clean one only by an O atom or an added H. r²SCAN relaxed the likeliest forms, and some that were built by rule, with the charge +3, +2, +1, 0, −1, −2, −3 or −4. In each charge that it held, it also relaxed any new form among the lowest two that another learned potential found from those forms and 32 or more distortions. That search had two rounds, whose starts and forms are counted together, repeats included. The second had more and other distortions, and handed up to twice as many forms to r²SCAN. HSE06 relaxed the lowest of them and further starts, with the charge +3, +2, +1, 0, −1, −2 or −3. Each charge's lowest state was then solved again, in every functional, with a free spin and a search for lower electronic states. A charge counts only if it stays at the defect. Its periodic images are removed by this study's own solution of Komsa and Pasquarello's model, with a Gaussian charge and a fitted dipole between layers of calculated permittivity, lined up at the far atoms. As a check, HSE06 relaxed each state again in a cell of twice the area, without that search. A layer's band edges are calculated apart, in the same functional on a k-mesh, and lined up by the potential at its inner atoms. They are the bulk material's, and lack a thin layer's confinement, though a monolayer's are those of the lone sheet. A crystal's have r²SCAN's shift from spin–orbit coupling, which nothing else has, and a glass's lie in the tails of its bands. No energy has vibrations or temperature.", "known_errors": "Against 10 measured levels of dangling bonds at Si and SiC under SiO₂, HSE06 was 0.58 eV off on average (28% of the gap). That failed our check, as it did no better between like cases than predicting no change. On Si its +1/0 levels were on average 0.31 eV too low (28%), and its 0/−1 levels 0.13 eV too high (12%). On SiC those of a C adatom over a second-layer C, which may not be the measured centre, were 2.01 eV too high (62%). Against 46 measured levels of main-group defects in bulk crystals, placed in the middle of such stacks' channels, HSE06 gave a value for 43, and was 0.13 eV off on average (7% of the gap). That missed our marks, but beat predicting no change between like cases. Against 24 measured levels of transition metals placed likewise, HSE06 was 0.18 eV off on average (13% of the gap). That passed our check. Against 9 measured levels in insulators, which are less surely assigned, HSE06 gave a value for 7, and was 0.54 eV off on average (8% of the insulator's calculated gap), mostly too low. That missed our marks, but beat predicting no change between like cases. Against 36 measured valence offsets at insulators, HSE06 was 0.73 eV off on average (36% of their size), mostly too low. That missed our marks, but beat predicting no change between like cases. HSE06's isotropic hyperfine couplings were a median of 22% from 9 measured ones. That missed our marks, but beat predicting no change between like cases. This stack's HSE06 barrier for holes from GaAs into amorphous HfO₂, as a mean over its interfaces, is 0.19 eV (8%) under the median of 3 laboratories' measurements, which span 0.8 eV. This stack's HSE06 barrier for electrons from the valence edge of GaAs into amorphous HfO₂, as a mean over its interfaces, is 0.06 eV (2%) over one laboratory's measurement. A 4×4 k-mesh moved r²SCAN's formation energies of seven defects by up to 0.03 eV (about 1%) in a stack on Si that is 12 Å wide, and a Si vacancy's by 0.18 eV (about 5%) in one of 11 Å. The search for forms had one round unless the method says two, and it can miss a lower one, above all in a glass. After one round, a harder search put some charge over 0.1 eV lower in r²SCAN in 18 of 70 random defects, by 0.55 eV on average (19% of those formation energies) and up to 1.3. After two, a third round did so in 8 of 50 others, by 0.47 eV on average (23% of those formation energies) and up to 1.0. A state with fewer than two unpaired electrons had our DFT code's light search for lower electronic states, and its standard one lowered none of 180 such states. In 139 defects, VASP's r²SCAN levels on the same structures differed by 0.02 eV on average (0.8% of the first layer's HSE06 gap).", "notes": ["In HSE06's charge −2 and −3 a neighbouring Ga has moved into the vacant site and left its own, which makes another defect. So a level between such a charge and another joins two different defects.", "In charge −2 the atoms ended in different forms in HSE06 and r²SCAN, so part of their difference is one of structure.", "A cell of twice the area moves HSE06's energy of charge −1 by +0.27 eV and −2 by +0.19 eV, so the values aren't converged to better than that.", "At a level outside the gap of GaAs, one of the two charges would in time give its carrier to those bands. It stays at the defect here, since this thin cell's gap is wider or its own atoms hold it."], "conventions": "Edges, levels and orbitals count from each functional's own valence edge of GaAs, where that layer comes nearest to the defect. A formation energy has the Fermi level there, and exchanges atoms with grey As. A solid element has its r²SCAN structure, with rVV10 for As, a dense k-mesh, and no spin unless it's Cr, Mn, Fe, Co or Ni. Atoms keep their numbers in the clean stack. The near atoms' places count from the defect's centre, with z across the layers. Each is at its periodic image nearest that, so a bond may cross the cell's edge. An IAO charge is an atom's charge in our DFT code's intrinsic atomic orbitals. A distortion includes any shift of whole layers against each other, which so small a cell can exaggerate.", "the_site_in_the_clean_stack_in_HSE06": {"atoms": [{"atom": "As58", "bonds_angstrom": ["Ga 2.449", "Ga 2.450", "Ga 2.454", "Ga 2.461"], "bond_angles_degrees": [108.3, 109.2, 109.3, 109.6, 110.1, 110.2], "iao_charge": -0.08}], "distances_between_its_neighbours_angstrom": [3.97, 4.0, 4.0, 4.0, 4.03, 4.03]}, "band_edges_eV": {"HSE06": {"GaAs": {"valence": 0.0, "conduction": 1.25}, "amorphous HfO₂": {"valence": -2.16, "conduction": 3.39}}, "HISS": {"GaAs": {"valence": 0.0, "conduction": 1.62}, "amorphous HfO₂": {"valence": -2.58, "conduction": 3.78}}, "TASK": {"GaAs": {"valence": 0.0, "conduction": 1.56}, "amorphous HfO₂": {"valence": -1.71, "conduction": 3.61}}, "r²SCAN": {"GaAs": {"valence": 0.0, "conduction": 0.85}, "amorphous HfO₂": {"valence": -1.64, "conduction": 2.81}}, "G₀W₀ from HSE06, in the bulk crystal, on HSE06's scale, with no like correction to the defect's levels": {"known_error": "G₀W₀'s edges aren't shown to be better than the hybrids'. It has no vertex terms or vibrations, its gap of Si is 1.41 eV, or 26% over the 1.12 measured at room temperature, and a start from r²SCAN made seven crystals' gaps 6 to 15% narrower.", "GaAs": {"valence": -0.58, "conduction": 0.91}}}, "lowest held charges as the Fermi level rises through the gap of GaAs": {"HSE06": ["+1", "−1", "−3"], "HISS": ["+3", "+1", "−1", "−3"], "TASK": ["+1", "0", "−1", "−3"], "r²SCAN": ["+1", "0", "−1", "−3"]}, "charge_transition_levels": [{"charges": "+3/+2", "eV": {"HSE06": -0.02, "HISS": 0.15, "TASK": -0.24, "r²SCAN": -0.26}, "against GaAs": {"under the valence edge": ["HSE06", "TASK", "r²SCAN"], "in the gap": ["HISS"]}, "in_HSE06": {"both_charges_can_be_the_lowest": false, "mass_weighted_distortion_angstrom_root_u": 5.5, "from the edges of GaAs, eV": {"over_valence": -0.02, "under_conduction": 1.27}, "from the edges of amorphous HfO₂, eV": {"over_valence": 2.14, "under_conduction": 3.42}, "at the fixed atoms of charge +3": {"vertical_level_eV": 0.43, "relaxation_energy_eV": 0.46}, "at the fixed atoms of charge +2": {"vertical_level_eV": -0.6, "relaxation_energy_eV": 0.57}, "eV in a cell of twice the area": 0.09}}, {"charges": "+3/+1", "eV": {"HSE06": -0.19, "HISS": 0.05, "TASK": -0.42, "r²SCAN": -0.38}, "against GaAs": {"under the valence edge": ["HSE06", "TASK", "r²SCAN"], "in the gap": ["HISS"]}, "in_HSE06": {"both_charges_can_be_the_lowest": true, "mass_weighted_distortion_angstrom_root_u": 14.6, "from the edges of GaAs, eV": {"over_valence": -0.19, "under_conduction": 1.44}, "from the edges of amorphous HfO₂, eV": {"over_valence": 1.97, "under_conduction": 3.58}, "eV in a cell of twice the area": -0.11}}, {"charges": "+2/+1", "eV": {"HSE06": -0.35, "HISS": -0.05, "TASK": -0.61, "r²SCAN": -0.5}, "against GaAs": {"under the valence edge": ["HSE06", "HISS", "TASK", "r²SCAN"]}, "in_HSE06": {"both_charges_can_be_the_lowest": false, "mass_weighted_distortion_angstrom_root_u": 10.8, "from the edges of GaAs, eV": {"over_valence": -0.35, "under_conduction": 1.6}, "from the edges of amorphous HfO₂, eV": {"over_valence": 1.81, "under_conduction": 3.74}, "at the fixed atoms of charge +2": {"vertical_level_eV": 0.41, "relaxation_energy_eV": 0.76}, "eV in a cell of twice the area": -0.31}}, {"charges": "+1/0", "eV": {"HSE06": 0.7, "HISS": 0.96, "TASK": 0.58, "r²SCAN": 0.45}, "against GaAs": {"in the gap": ["HSE06", "HISS", "TASK", "r²SCAN"]}, "in_HSE06": {"both_charges_can_be_the_lowest": false, "mass_weighted_distortion_angstrom_root_u": 5.9, "note": "The two charges differ in their bonds, so the distortion and any relaxation energy include that rebonding, which may have a barrier.", "from the edges of GaAs, eV": {"over_valence": 0.7, "under_conduction": 0.55}, "from the edges of amorphous HfO₂, eV": {"over_valence": 2.86, "under_conduction": 2.69}, "at the fixed atoms of charge +1": {"vertical_level_eV": 1.18, "relaxation_energy_eV": 0.48}, "at the fixed atoms of charge 0": {"vertical_level_eV": 0.25, "relaxation_energy_eV": 0.45}, "eV in a cell of twice the area": 0.78}}, {"charges": "+1/−1", "eV": {"HSE06": 0.69, "HISS": 0.95, "TASK": 0.62, "r²SCAN": 0.45}, "against GaAs": {"in the gap": ["HSE06", "HISS", "TASK", "r²SCAN"]}, "in_HSE06": {"both_charges_can_be_the_lowest": true, "mass_weighted_distortion_angstrom_root_u": 10.8, "note": "The two charges differ in their bonds, so the distortion and any relaxation energy include that rebonding, which may have a barrier.", "from the edges of GaAs, eV": {"over_valence": 0.69, "under_conduction": 0.56}, "from the edges of amorphous HfO₂, eV": {"over_valence": 2.85, "under_conduction": 2.7}, "eV in a cell of twice the area": 0.81}}, {"charges": "0/−1", "eV": {"HSE06": 0.68, "HISS": 0.94, "TASK": 0.66, "r²SCAN": 0.45}, "against GaAs": {"in the gap": ["HSE06", "HISS", "TASK", "r²SCAN"]}, "in_HSE06": {"both_charges_can_be_the_lowest": false, "note": "The two charges differ in their bonds, so the distortion and any relaxation energy include that rebonding, which may have a barrier.", "from the edges of GaAs, eV": {"over_valence": 0.68, "under_conduction": 0.57}, "from the edges of amorphous HfO₂, eV": {"over_valence": 2.84, "under_conduction": 2.71}, "at the fixed atoms of charge 0": {"vertical_level_eV": 1.17, "relaxation_energy_eV": 0.49}, "at the fixed atoms of charge −1": {"vertical_level_eV": 0.22, "relaxation_energy_eV": 0.46}, "eV in a cell of twice the area": 0.85}}, {"charges": "−1/−2", "eV": {"HSE06": 1.25, "HISS": 1.5, "TASK": 1.18, "r²SCAN": 0.89}, "against GaAs": {"over the conduction edge": ["HSE06", "r²SCAN"], "in the gap": ["HISS", "TASK"]}, "in_HSE06": {"both_charges_can_be_the_lowest": false, "note": "The two charges differ in their bonds, so the distortion and any relaxation energy include that rebonding, which may have a barrier.", "from the edges of GaAs, eV": {"over_valence": 1.25, "under_conduction": -0.01}, "from the edges of amorphous HfO₂, eV": {"over_valence": 3.41, "under_conduction": 2.14}, "at the fixed atoms of charge −1": {"vertical_level_eV": 1.84, "relaxation_energy_eV": 0.58}, "at the fixed atoms of charge −2": {"vertical_level_eV": 0.58, "relaxation_energy_eV": 0.68}, "eV in a cell of twice the area": 1.18}}, {"charges": "−1/−3", "eV": {"HSE06": 1.04, "HISS": 1.19, "TASK": 0.91, "r²SCAN": 0.73}, "against GaAs": {"in the gap": ["HSE06", "HISS", "TASK", "r²SCAN"]}, "in_HSE06": {"both_charges_can_be_the_lowest": true, "mass_weighted_distortion_angstrom_root_u": 13.5, "note": "The two charges differ in their bonds, so the distortion and any relaxation energy include that rebonding, which may have a barrier.", "from the edges of GaAs, eV": {"over_valence": 1.04, "under_conduction": 0.21}, "from the edges of amorphous HfO₂, eV": {"over_valence": 3.2, "under_conduction": 2.35}, "eV in a cell of twice the area": 0.96}}, {"charges": "−2/−3", "eV": {"HSE06": 0.83, "HISS": 0.88, "TASK": 0.63, "r²SCAN": 0.56}, "against GaAs": {"in the gap": ["HSE06", "HISS", "TASK", "r²SCAN"]}, "in_HSE06": {"both_charges_can_be_the_lowest": false, "mass_weighted_distortion_angstrom_root_u": 7.5, "from the edges of GaAs, eV": {"over_valence": 0.83, "under_conduction": 0.42}, "from the edges of amorphous HfO₂, eV": {"over_valence": 2.99, "under_conduction": 2.56}, "at the fixed atoms of charge −2": {"vertical_level_eV": 1.38, "relaxation_energy_eV": 0.55}, "at the fixed atoms of charge −3": {"vertical_level_eV": 0.58, "relaxation_energy_eV": 0.26}, "eV in a cell of twice the area": 0.74}}], "U = E(q+1) + E(q−1) − 2E(q), in eV, by q": {"+2": {"HSE06": -0.33, "HISS": -0.2, "TASK": -0.38, "r²SCAN": -0.24}, "+1": {"HSE06": 1.05, "HISS": 1.01, "TASK": 1.2, "r²SCAN": 0.95}, "0": {"HSE06": -0.02, "HISS": -0.01, "TASK": 0.07, "r²SCAN": 0.0}, "−1": {"HSE06": 0.58, "HISS": 0.56, "TASK": 0.52, "r²SCAN": 0.44}, "−2": {"HSE06": -0.42, "HISS": -0.62, "TASK": -0.55, "r²SCAN": -0.34}}, "charge_states": [{"charge": "+3", "formation_energy_eV": {"HSE06": 3.32, "HISS": 3.16, "r²SCAN": 3.98}, "in_HSE06": {"net_spin_moment_mu_B": 0, "atoms": [{"atom": "Ga50", "bonds_angstrom": {"As42": 2.376, "As41": 2.377, "As57": 2.378}, "bond_angles_degrees": [117.6, 118.9, 118.9], "iao_charge": 0.25, "iao_charge_in_the_clean_stack": 0.08}, {"atom": "Ga69", "bonds_angstrom": {"As74": 2.377, "As61": 2.391, "As77": 2.423}, "bond_angles_degrees": [116.5, 119.3, 119.5], "iao_charge": 0.25, "iao_charge_in_the_clean_stack": 0.09}, {"atom": "Ga55", "bonds_angstrom": {"As44": 2.387, "As45": 2.395, "As63": 2.4}, "bond_angles_degrees": [116.6, 118.3, 120.2], "iao_charge": 0.25, "iao_charge_in_the_clean_stack": 0.08}, {"atom": "Ga68", "bonds_angstrom": {"As76": 2.381, "As73": 2.409, "As59": 2.416}, "bond_angles_degrees": [115.6, 119.0, 121.1], "iao_charge": 0.27, "iao_charge_in_the_clean_stack": 0.09}], "distances_across_the_defect_angstrom": {"Ga69–Ga55": 4.84, "Ga69–Ga68": 4.84, "Ga50–Ga55": 4.87, "Ga50–Ga68": 4.88, "Ga50–Ga69": 4.89, "Ga55–Ga68": 4.91}, "largest_move_of_a_host_atom_angstrom": {"within 5 Å": 0.55, "beyond": 0.19}, "localised_orbitals": [{"eV": 0.41, "spin": "both", "filling": 0.0, "share_on_the_near_atoms": 0.7, "largest_shares": {"Ga69": 0.16, "Ga68": 0.13, "Ga50": 0.12, "Ga55": 0.1}}, {"eV": 1.12, "spin": "both", "filling": 0.0, "share_on_the_near_atoms": 0.55, "largest_shares": {"Ga50": 0.18, "Ga55": 0.18, "Ga49": 0.05, "As63": 0.03}}, {"eV": 1.22, "spin": "both", "filling": 0.0, "share_on_the_near_atoms": 0.41, "largest_shares": {"Ga55": 0.1, "Ga69": 0.06, "Ga50": 0.04, "Ga85": 0.04}}], "included_correction_for_periodic_images_eV": 0.62, "near_atoms_angstrom": {"Ga69": [1.74, -1.68, 1.7], "Ga68": [-1.76, 1.66, 1.74], "Ga50": [-1.68, -1.72, -1.79], "Ga55": [1.74, 1.75, -1.71], "As76": [0.05, 2.83, 2.73], "As57": [-2.78, -2.82, 0.0], "As74": [0.0, -2.77, 2.89], "As59": [-2.87, 2.8, -0.09], "As45": [2.84, -0.03, -2.87], "As61": [2.86, -2.85, -0.06], "As41": [-2.84, 0.03, -2.9], "As77": [2.89, 0.11, 2.86], "As44": [0.0, 2.89, -2.88], "As63": [2.88, 2.93, 0.05], "As42": [0.05, -2.86, -2.95], "As73": [-2.9, -0.03, 3.02], "Ga65": [-4.16, -1.32, 1.34]}}, "change of HSE06's formation energy in a cell of twice the area, eV": -0.13}, {"charge": "+2", "formation_energy_eV": {"HSE06": 3.3, "HISS": 3.31, "r²SCAN": 3.71}, "in_HSE06": {"net_spin_moment_mu_B": 1, "atoms": [{"atom": "Ga50", "bonds_angstrom": {"As57": 2.381, "As42": 2.386, "As41": 2.392}, "bond_angles_degrees": [115.9, 117.0, 117.9], "iao_charge": 0.21, "iao_charge_in_the_clean_stack": 0.08}, {"atom": "Ga69", "bonds_angstrom": {"As74": 2.427, "As61": 2.443, "As77": 2.474}, "bond_angles_degrees": [108.1, 110.5, 111.5], "iao_charge": 0.04, "iao_charge_in_the_clean_stack": 0.09}, {"atom": "Ga55", "bonds_angstrom": {"As44": 2.403, "As45": 2.405, "As63": 2.405}, "bond_angles_degrees": [114.9, 116.1, 119.1], "iao_charge": 0.21, "iao_charge_in_the_clean_stack": 0.08}, {"atom": "Ga68", "bonds_angstrom": {"As76": 2.393, "As73": 2.421, "As59": 2.428}, "bond_angles_degrees": [113.5, 117.3, 118.3], "iao_charge": 0.19, "iao_charge_in_the_clean_stack": 0.09}], "distances_across_the_defect_angstrom": {"Ga69–Ga68": 4.26, "Ga69–Ga55": 4.28, "Ga50–Ga69": 4.34, "Ga50–Ga68": 4.63, "Ga55–Ga68": 4.65, "Ga50–Ga55": 4.66}, "largest_move_of_a_host_atom_angstrom": {"within 5 Å": 0.4, "beyond": 0.12}, "hirshfeld_spins": {"Ga69": 0.32, "Ga68": 0.11, "Ga50": 0.07, "Ga55": 0.07}, "hyperfine_couplings_MHz": [{"atom": "Ga69", "isotope": "Ga-69", "isotropic": 675.6, "principal_values": [611.9, 612.2, 802.6]}, {"atom": "Ga68", "isotope": "Ga-69", "isotropic": 44.6, "principal_values": [25.0, 25.4, 83.3]}, {"atom": "As74", "isotope": "As-75", "isotropic": 18.3, "principal_values": [3.0, 7.9, 43.9]}, {"atom": "As77", "isotope": "As-75", "isotropic": 23.8, "principal_values": [12.2, 15.5, 43.8]}], "localised_orbitals": [{"eV": -0.49, "spin": "up", "filling": 1.0, "share_on_the_near_atoms": 0.72, "largest_shares": {"Ga69": 0.27, "Ga68": 0.1, "Ga50": 0.06, "Ga55": 0.06}}, {"eV": 0.36, "spin": "down", "filling": 0.0, "share_on_the_near_atoms": 0.74, "largest_shares": {"Ga69": 0.21, "Ga68": 0.12, "Ga50": 0.1, "Ga55": 0.09}}, {"eV": 1.1, "spin": "up", "filling": 0.0, "share_on_the_near_atoms": 0.61, "largest_shares": {"Ga50": 0.28, "Ga55": 0.07, "Ga69": 0.05, "Ga49": 0.05}}, {"eV": 1.2, "spin": "up", "filling": 0.0, "share_on_the_near_atoms": 0.64, "largest_shares": {"Ga55": 0.29, "Ga69": 0.1, "As44": 0.04}}], "included_correction_for_periodic_images_eV": 0.26, "near_atoms_angstrom": {"Ga69": [1.45, -1.38, 1.39], "Ga68": [-1.64, 1.55, 1.65], "Ga50": [-1.59, -1.65, -1.69], "Ga55": [1.68, 1.66, -1.61], "As74": [0.04, -2.72, 2.85], "As76": [0.05, 2.85, 2.74], "As57": [-2.78, -2.82, 0.01], "As59": [-2.84, 2.77, -0.08], "As61": [2.82, -2.82, -0.02], "As77": [2.84, 0.09, 2.82], "As41": [-2.82, 0.02, -2.87], "As45": [2.84, -0.03, -2.86], "As44": [0.01, 2.87, -2.84], "As42": [0.05, -2.86, -2.93], "As63": [2.88, 2.92, 0.05], "As73": [-2.87, -0.04, 3.0], "Ga65": [-4.16, -1.32, 1.34]}}, "change of HSE06's formation energy in a cell of twice the area, eV": -0.02}, {"charge": "+1", "formation_energy_eV": {"HSE06": 2.95, "HISS": 3.25, "r²SCAN": 3.21}, "in_HSE06": {"net_spin_moment_mu_B": 0, "atoms": [{"atom": "Ga50", "bonds_angstrom": {"As57": 2.379, "As41": 2.383, "As42": 2.384}, "bond_angles_degrees": [116.0, 118.3, 118.8], "iao_charge": 0.23, "iao_charge_in_the_clean_stack": 0.08}, {"atom": "Ga69", "bonds_angstrom": {"As61": 2.502, "As77": 2.529, "As74": 2.565}, "bond_angles_degrees": [95.1, 96.8, 106.3], "iao_charge": 0.0, "iao_charge_in_the_clean_stack": 0.09}, {"atom": "Ga55", "bonds_angstrom": {"As63": 2.505, "As45": 2.511, "As44": 2.601}, "bond_angles_degrees": [96.5, 96.6, 106.3], "iao_charge": 0.01, "iao_charge_in_the_clean_stack": 0.08}, {"atom": "Ga68", "bonds_angstrom": {"As76": 2.391, "As59": 2.416, "As73": 2.419}, "bond_angles_degrees": [115.1, 118.3, 118.4], "iao_charge": 0.23, "iao_charge_in_the_clean_stack": 0.09}], "distances_across_the_defect_angstrom": {"Ga69–Ga55": 2.88, "Ga69–Ga68": 4.09, "Ga55–Ga68": 4.13, "Ga50–Ga69": 4.16, "Ga50–Ga55": 4.16, "Ga50–Ga68": 4.78}, "largest_move_of_a_host_atom_angstrom": {"within 5 Å": 0.58, "beyond": 0.21}, "localised_orbitals": [{"eV": 1.12, "spin": "both", "filling": 0.0, "share_on_the_near_atoms": 0.6, "largest_shares": {"Ga50": 0.18, "Ga55": 0.09, "Ga68": 0.07, "Ga69": 0.06}}, {"eV": 1.39, "spin": "both", "filling": 0.0, "share_on_the_near_atoms": 0.59, "largest_shares": {"Ga55": 0.13, "Ga69": 0.12, "Ga50": 0.11, "As44": 0.05}}, {"eV": 1.68, "spin": "both", "filling": 0.0, "share_on_the_near_atoms": 0.61, "largest_shares": {"Ga68": 0.27, "Ga50": 0.07, "As76": 0.04}}], "included_correction_for_periodic_images_eV": 0.07, "near_atoms_angstrom": {"Ga69": [1.4, -0.96, 1.01], "Ga55": [1.39, 1.08, -1.02], "Ga68": [-1.68, 1.64, 1.68], "Ga50": [-1.63, -1.69, -1.75], "As74": [0.13, -2.48, 2.64], "As44": [0.1, 2.67, -2.63], "As61": [2.81, -2.75, -0.03], "As45": [2.8, -0.02, -2.78], "As57": [-2.8, -2.82, -0.01], "As77": [2.84, 0.13, 2.78], "As76": [0.05, 2.9, 2.75], "As59": [-2.86, 2.8, -0.07], "As63": [2.82, 2.85, 0.02], "As41": [-2.85, 0.02, -2.88], "As42": [0.05, -2.88, -2.94], "As73": [-2.89, 0.0, 2.99], "Ga65": [-4.16, -1.29, 1.31]}}, "change of HSE06's formation energy in a cell of twice the area, eV": 0.02, "higher_forms_without_the_electronic_search": {"r²SCAN": [{"eV_higher": 0.04, "net_spin_moment_mu_B": 0, "new_bonds_angstrom": {"Hf189–O204": 2.44}}, {"eV_higher": 0.07, "net_spin_moment_mu_B": 0, "new_bonds_angstrom": {"Hf189–O204": 2.51}}, {"eV_higher": 0.18, "net_spin_moment_mu_B": 0, "new_bonds_angstrom": {"Hf189–O204": 2.48}}]}}, {"charge": "0", "formation_energy_eV": {"HSE06": 3.65, "HISS": 4.21, "r²SCAN": 3.66}, "in_HSE06": {"net_spin_moment_mu_B": 1, "atoms": [{"atom": "Ga50", "bonds_angstrom": {"As57": 2.442, "As42": 2.472, "As41": 2.476}, "bond_angles_degrees": [104.1, 105.8, 106.5], "iao_charge": -0.01, "iao_charge_in_the_clean_stack": 0.08}, {"atom": "Ga69", "bonds_angstrom": {"As61": 2.509, "As77": 2.572, "As74": 2.59, "Ga55": 2.816}, "bond_angles_degrees": [92.9, 95.8, 100.5, 103.9, 104.5, 152.5], "iao_charge": 0.01, "iao_charge_in_the_clean_stack": 0.09}, {"atom": "Ga55", "bonds_angstrom": {"As45": 2.512, "As63": 2.513, "As44": 2.607, "Ga69": 2.816}, "bond_angles_degrees": [96.5, 96.6, 100.4, 103.7, 106.9, 148.5], "iao_charge": 0.01, "iao_charge_in_the_clean_stack": 0.08}, {"atom": "Ga68", "bonds_angstrom": {"As76": 2.402, "As59": 2.415, "As73": 2.426}, "bond_angles_degrees": [114.3, 117.7, 118.9], "iao_charge": 0.23, "iao_charge_in_the_clean_stack": 0.09}], "distances_across_the_defect_angstrom": {"Ga69–Ga55": 2.82, "Ga50–Ga69": 3.5, "Ga50–Ga55": 3.63, "Ga69–Ga68": 4.04, "Ga55–Ga68": 4.12, "Ga50–Ga68": 4.23}, "new_bonds_angstrom": {"Ga55–Ga69": 2.82}, "largest_move_of_a_host_atom_angstrom": {"within 5 Å": 0.65, "beyond": 0.23}, "hirshfeld_spins": {"Ga50": 0.35, "Ga55": 0.08, "As57": 0.06, "As41": 0.06}, "hyperfine_couplings_MHz": [{"atom": "Ga50", "isotope": "Ga-69", "isotropic": 1878.7, "principal_values": [1810.0, 1810.2, 2015.8]}, {"atom": "Ga55", "isotope": "Ga-69", "isotropic": 612.2, "principal_values": [598.2, 604.5, 633.7]}, {"atom": "As57", "isotope": "As-75", "isotropic": 138.0, "principal_values": [122.8, 129.6, 161.7]}, {"atom": "As42", "isotope": "As-75", "isotropic": 95.0, "principal_values": [79.5, 83.0, 122.6]}], "localised_orbitals": [{"eV": 0.32, "spin": "up", "filling": 1.0, "share_on_the_near_atoms": 0.67, "largest_shares": {"Ga50": 0.28, "Ga55": 0.07, "As41": 0.05, "As57": 0.05}}, {"eV": 1.14, "spin": "down", "filling": 0.0, "share_on_the_near_atoms": 0.64, "largest_shares": {"Ga50": 0.23, "Ga55": 0.09, "Ga69": 0.05, "As57": 0.04}}, {"eV": 1.48, "spin": "up", "filling": 0.0, "share_on_the_near_atoms": 0.59, "largest_shares": {"Ga55": 0.13, "Ga69": 0.12, "Ga68": 0.06, "As74": 0.05}}, {"eV": 1.58, "spin": "down", "filling": 0.0, "share_on_the_near_atoms": 0.59, "largest_shares": {"Ga55": 0.13, "Ga69": 0.12, "Ga50": 0.07, "As44": 0.05}}], "included_correction_for_periodic_images_eV": 0.0, "near_atoms_angstrom": {"Ga69": [1.36, -0.95, 0.93], "Ga55": [1.41, 1.08, -1.02], "Ga50": [-1.26, -1.35, -1.36], "Ga68": [-1.69, 1.6, 1.64], "As74": [0.13, -2.48, 2.62], "As44": [0.09, 2.66, -2.63], "As57": [-2.75, -2.78, -0.06], "As61": [2.79, -2.76, -0.05], "As77": [2.82, 0.12, 2.75], "As76": [0.04, 2.87, 2.72], "As41": [-2.79, -0.05, -2.81], "As45": [2.81, -0.03, -2.79], "As59": [-2.87, 2.8, -0.08], "As63": [2.84, 2.87, 0.02], "As42": [0.0, -2.83, -2.88], "As73": [-2.9, -0.02, 2.99], "Ga65": [-4.14, -1.33, 1.28]}}, "change of HSE06's formation energy in a cell of twice the area, eV": 0.1, "higher_forms_without_the_electronic_search": {"HSE06": [{"eV_higher": 0.22, "net_spin_moment_mu_B": 1}], "r²SCAN": [{"eV_higher": 0.2, "net_spin_moment_mu_B": 1, "new_bonds_angstrom": {"Hf189–O204": 2.52}}, {"eV_higher": 0.23, "net_spin_moment_mu_B": 1, "new_bonds_angstrom": {"Hf189–O204": 2.51}}]}}, {"charge": "−1", "formation_energy_eV": {"HSE06": 4.33, "HISS": 5.15, "r²SCAN": 4.11}, "in_HSE06": {"net_spin_moment_mu_B": 0, "atoms": [{"atom": "Ga50", "bonds_angstrom": {"As57": 2.427, "As42": 2.486, "As41": 2.55, "Ga69": 2.595}, "bond_angles_degrees": [100.1, 100.2, 100.3, 109.4, 109.7, 135.2], "iao_charge": -0.04, "iao_charge_in_the_clean_stack": 0.08}, {"atom": "Ga69", "bonds_angstrom": {"As61": 2.577, "Ga50": 2.595, "Ga55": 2.657, "As74": 2.721}, "bond_angles_degrees": [88.7, 91.4, 101.1, 106.2, 108.0, 156.8], "iao_charge": -0.03, "iao_charge_in_the_clean_stack": 0.09}, {"atom": "Ga55", "bonds_angstrom": {"As63": 2.475, "As45": 2.545, "As44": 2.602, "Ga69": 2.657}, "bond_angles_degrees": [95.4, 96.7, 99.2, 108.7, 119.4, 132.7], "iao_charge": -0.02, "iao_charge_in_the_clean_stack": 0.08}, {"atom": "Ga68", "bonds_angstrom": {"As76": 2.4, "As59": 2.422, "As73": 2.431}, "bond_angles_degrees": [115.6, 118.7, 118.8], "iao_charge": 0.24, "iao_charge_in_the_clean_stack": 0.09}, {"atom": "As77", "bonds_angstrom": {"Ga86": 2.405, "Ga87": 2.415, "Ga72": 2.423}, "bond_angles_degrees": [102.2, 109.9, 110.4], "iao_charge": -0.23, "iao_charge_in_the_clean_stack": -0.15}], "distances_across_the_defect_angstrom": {"Ga50–Ga69": 2.59, "Ga69–Ga55": 2.66, "Ga50–Ga55": 3.76, "Ga69–Ga68": 3.89, "Ga55–Ga68": 4.18, "Ga50–Ga68": 4.31}, "new_bonds_angstrom": {"Ga50–Ga69": 2.59, "Ga55–Ga69": 2.66}, "broken_bonds_angstrom": {"Ga69–As77": 3.13}, "largest_move_of_a_host_atom_angstrom": {"within 5 Å": 1.24, "beyond": 0.28}, "localised_orbitals": [{"eV": 0.29, "spin": "both", "filling": 1.0, "share_on_the_near_atoms": 0.67, "largest_shares": {"Ga50": 0.14, "Ga55": 0.13, "Ga69": 0.11, "As77": 0.07}}, {"eV": 1.78, "spin": "both", "filling": 0.0, "share_on_the_near_atoms": 0.6, "largest_shares": {"Ga68": 0.18, "Ga69": 0.1, "Ga55": 0.06, "Ga50": 0.05}}, {"eV": 2.08, "spin": "both", "filling": 0.0, "share_on_the_near_atoms": 0.6, "largest_shares": {"Ga68": 0.17, "Ga69": 0.1, "Ga55": 0.06, "As61": 0.05}}], "included_correction_for_periodic_images_eV": 0.05, "near_atoms_angstrom": {"Ga69": [0.83, -0.99, 0.39], "Ga55": [1.47, 1.19, -1.0], "Ga50": [-1.15, -1.5, -1.2], "Ga68": [-1.71, 1.65, 1.7], "As74": [0.13, -2.44, 2.58], "As44": [0.12, 2.69, -2.64], "As41": [-2.68, -0.11, -2.69], "As77": [2.71, 0.03, 2.67], "As61": [2.69, -2.71, -0.08], "As45": [2.81, 0.01, -2.8], "As76": [0.06, 2.88, 2.76], "As57": [-2.81, -2.85, -0.04], "As59": [-2.88, 2.82, -0.07], "As42": [0.0, -2.89, -2.91], "As63": [2.89, 2.92, 0.05], "As73": [-2.91, -0.02, 2.99], "Ga65": [-4.17, -1.34, 1.28], "Ga87": [1.33, 1.32, 4.18], "Ga72": [4.24, 1.49, 1.49], "Ga86": [4.22, -1.38, 3.92]}}, "change of HSE06's formation energy in a cell of twice the area, eV": 0.27, "higher_forms_without_the_electronic_search": {"r²SCAN": [{"eV_higher": 0.21, "net_spin_moment_mu_B": 0, "new_bonds_angstrom": {"Ga50–Ga55": 2.76}}]}}, {"charge": "−2", "formation_energy_eV": {"HSE06": 5.58, "HISS": 6.65, "r²SCAN": 5.0}, "in_HSE06": {"net_spin_moment_mu_B": 1, "atoms": [{"atom": "Ga50", "bonds_angstrom": {"As57": 2.42, "As42": 2.472, "Ga69": 2.509, "As41": 2.515}, "bond_angles_degrees": [103.2, 103.8, 106.9, 108.4, 110.5, 123.8], "iao_charge": -0.03, "iao_charge_in_the_clean_stack": 0.08}, {"atom": "Ga69", "bonds_angstrom": {"Ga50": 2.509, "Ga55": 2.58, "Ga68": 2.803}, "bond_angles_degrees": [91.4, 96.3, 99.5], "iao_charge": -0.06, "iao_charge_in_the_clean_stack": 0.09}, {"atom": "Ga55", "bonds_angstrom": {"As63": 2.461, "As45": 2.524, "As44": 2.558, "Ga69": 2.58}, "bond_angles_degrees": [99.1, 102.3, 104.6, 110.2, 116.9, 122.2], "iao_charge": 0.0, "iao_charge_in_the_clean_stack": 0.08}, {"atom": "Ga68", "bonds_angstrom": {"As76": 2.461, "As73": 2.497, "As59": 2.528, "Ga69": 2.803}, "bond_angles_degrees": [105.3, 106.1, 106.4, 108.3, 112.2, 118.6], "iao_charge": 0.06, "iao_charge_in_the_clean_stack": 0.09}, {"atom": "As61", "bonds_angstrom": {"Ga53": 2.434, "Ga54": 2.441, "Ga70": 2.51}, "bond_angles_degrees": [101.4, 103.7, 106.2], "iao_charge": -0.12, "iao_charge_in_the_clean_stack": -0.08}, {"atom": "As74", "bonds_angstrom": {"Ga82": 2.444, "Ga85": 2.495, "Ga66": 2.497}, "bond_angles_degrees": [94.3, 109.3, 112.8], "iao_charge": -0.18, "iao_charge_in_the_clean_stack": -0.16}, {"atom": "As77", "bonds_angstrom": {"Ga86": 2.4, "Ga87": 2.414, "Ga72": 2.421}, "bond_angles_degrees": [101.3, 109.7, 110.9], "iao_charge": -0.24, "iao_charge_in_the_clean_stack": -0.15}], "distances_across_the_defect_angstrom": {"Ga50–Ga69": 2.51, "Ga69–Ga55": 2.58, "Ga69–Ga68": 2.8, "Ga55–Ga68": 3.86, "Ga50–Ga55": 3.88, "Ga50–Ga68": 3.96}, "new_bonds_angstrom": {"Ga50–Ga69": 2.51, "Ga55–Ga69": 2.58, "Ga68–Ga69": 2.8}, "broken_bonds_angstrom": {"As61–Ga69": 3.04, "Ga69–As74": 2.89, "Ga69–As77": 3.32}, "largest_move_of_a_host_atom_angstrom": {"within 5 Å": 1.68, "beyond": 0.3}, "hirshfeld_spins": {"Ga68": 0.21, "Ga69": 0.15, "Ga55": 0.07, "As73": 0.06}, "hyperfine_couplings_MHz": [{"atom": "Ga68", "isotope": "Ga-69", "isotropic": 756.4, "principal_values": [695.3, 698.9, 874.9]}, {"atom": "Ga55", "isotope": "Ga-69", "isotropic": 389.7, "principal_values": [371.6, 375.6, 421.9]}, {"atom": "Ga69", "isotope": "Ga-69", "isotropic": -189.3, "principal_values": [-235.6, -229.1, -103.2]}, {"atom": "As61", "isotope": "As-75", "isotropic": 154.0, "principal_values": [133.8, 135.5, 192.5]}], "localised_orbitals": [{"eV": 0.28, "spin": "up", "filling": 1.0, "share_on_the_near_atoms": 0.66, "largest_shares": {"Ga50": 0.13, "Ga69": 0.12, "As77": 0.09, "Ga55": 0.09}}, {"eV": 0.37, "spin": "down", "filling": 1.0, "share_on_the_near_atoms": 0.67, "largest_shares": {"Ga50": 0.14, "Ga69": 0.13, "Ga55": 0.1, "As77": 0.08}}, {"eV": 0.63, "spin": "up", "filling": 1.0, "share_on_the_near_atoms": 0.67, "largest_shares": {"Ga68": 0.15, "Ga69": 0.11, "As61": 0.08, "Ga55": 0.06}}, {"eV": 1.31, "spin": "down", "filling": 0.0, "share_on_the_near_atoms": 0.7, "largest_shares": {"Ga68": 0.18, "Ga69": 0.14, "Ga55": 0.07, "As73": 0.05}}, {"eV": 2.15, "spin": "up", "filling": 0.0, "share_on_the_near_atoms": 0.56, "largest_shares": {"Ga69": 0.19, "Ga85": 0.06, "Ga55": 0.06, "Ga68": 0.05}}, {"eV": 2.25, "spin": "down", "filling": 0.0, "share_on_the_near_atoms": 0.52, "largest_shares": {"Ga69": 0.16, "Ga68": 0.06, "Ga55": 0.05, "As61": 0.05}}], "included_correction_for_periodic_images_eV": 0.24, "near_atoms_angstrom": {"Ga69": [0.4, -0.56, 0.37], "Ga55": [1.48, 1.27, -1.09], "Ga50": [-1.24, -1.5, -1.29], "Ga68": [-1.36, 1.29, 1.52], "As74": [0.14, -2.41, 2.58], "As61": [2.61, -2.62, 0.01], "As77": [2.7, 0.02, 2.68], "As44": [0.1, 2.73, -2.68], "As41": [-2.73, -0.09, -2.73], "As59": [-2.78, 2.72, 0.0], "As45": [2.83, 0.0, -2.81], "As76": [0.04, 2.88, 2.78], "As57": [-2.81, -2.85, -0.03], "As42": [0.0, -2.9, -2.9], "As63": [2.89, 2.92, 0.05], "As73": [-2.88, -0.02, 3.01], "Ga65": [-4.14, -1.33, 1.32], "Ga66": [-1.33, -4.11, 1.47], "Ga82": [-1.03, -1.13, 4.3], "Ga87": [1.34, 1.33, 4.17], "Ga54": [4.24, -1.45, -1.38], "Ga53": [1.48, -4.21, -1.45], "Ga72": [4.24, 1.47, 1.5], "Ga85": [1.64, -3.57, 4.2], "Ga86": [4.22, -1.37, 3.9], "Ga70": [4.02, -4.15, 1.42]}}, "change of HSE06's formation energy in a cell of twice the area, eV": 0.19, "higher_forms_without_the_electronic_search": {"r²SCAN": [{"eV_higher": 0.24, "net_spin_moment_mu_B": 1, "new_bonds_angstrom": {"Ga50–Ga68": 2.82, "Ga55–Ga69": 2.8, "Hf189–O204": 2.46}}, {"eV_higher": 0.28, "net_spin_moment_mu_B": 1, "new_bonds_angstrom": {"Ga50–Ga55": 2.82}}]}}, {"charge": "−3", "formation_energy_eV": {"HSE06": 6.42, "HISS": 7.53, "r²SCAN": 5.56}, "in_HSE06": {"net_spin_moment_mu_B": 0, "atoms": [{"atom": "Ga50", "bonds_angstrom": {"Ga69": 2.414, "As57": 2.43, "As42": 2.453, "As41": 2.503}, "bond_angles_degrees": [105.0, 106.7, 107.3, 108.8, 110.9, 117.3], "iao_charge": -0.04, "iao_charge_in_the_clean_stack": 0.08}, {"atom": "Ga69", "bonds_angstrom": {"Ga50": 2.414, "Ga68": 2.426, "Ga55": 2.428}, "bond_angles_degrees": [109.9, 114.1, 115.5], "iao_charge": -0.04, "iao_charge_in_the_clean_stack": 0.09}, {"atom": "Ga55", "bonds_angstrom": {"Ga69": 2.428, "As63": 2.462, "As45": 2.487, "As44": 2.517}, "bond_angles_degrees": [104.6, 105.0, 106.8, 111.2, 113.2, 114.9], "iao_charge": -0.02, "iao_charge_in_the_clean_stack": 0.08}, {"atom": "Ga68", "bonds_angstrom": {"Ga69": 2.426, "As76": 2.468, "As73": 2.492, "As59": 2.557}, "bond_angles_degrees": [101.5, 104.7, 109.4, 110.7, 113.6, 115.7], "iao_charge": -0.01, "iao_charge_in_the_clean_stack": 0.09}, {"atom": "As61", "bonds_angstrom": {"Ga53": 2.421, "Ga54": 2.433, "Ga70": 2.463}, "bond_angles_degrees": [100.7, 103.0, 104.8], "iao_charge": -0.18, "iao_charge_in_the_clean_stack": -0.08}, {"atom": "As74", "bonds_angstrom": {"Ga82": 2.433, "Ga85": 2.438, "Ga66": 2.478}, "bond_angles_degrees": [94.9, 109.3, 111.6], "iao_charge": -0.24, "iao_charge_in_the_clean_stack": -0.16}, {"atom": "As77", "bonds_angstrom": {"Ga86": 2.399, "Ga87": 2.415, "Ga72": 2.427}, "bond_angles_degrees": [100.8, 108.9, 110.3], "iao_charge": -0.24, "iao_charge_in_the_clean_stack": -0.15}], "distances_across_the_defect_angstrom": {"Ga50–Ga69": 2.41, "Ga69–Ga68": 2.43, "Ga69–Ga55": 2.43, "Ga50–Ga55": 3.96, "Ga55–Ga68": 4.07, "Ga50–Ga68": 4.09}, "new_bonds_angstrom": {"Ga50–Ga69": 2.41, "Ga55–Ga69": 2.43, "Ga68–Ga69": 2.43}, "broken_bonds_angstrom": {"As61–Ga69": 3.77, "Ga69–As74": 3.57, "Ga69–As77": 3.76}, "largest_move_of_a_host_atom_angstrom": {"within 5 Å": 2.43, "beyond": 0.24}, "localised_orbitals": [{"eV": 0.4, "spin": "both", "filling": 1.0, "share_on_the_near_atoms": 0.64, "largest_shares": {"Ga69": 0.14, "Ga50": 0.11, "Ga55": 0.08, "As74": 0.07}}, {"eV": 0.65, "spin": "both", "filling": 1.0, "share_on_the_near_atoms": 0.62, "largest_shares": {"As61": 0.13, "Ga69": 0.11, "Ga68": 0.09, "As74": 0.06}}], "included_correction_for_periodic_images_eV": 0.54, "near_atoms_angstrom": {"Ga69": [-0.04, 0.0, 0.06], "Ga55": [1.5, 1.34, -1.26], "Ga50": [-1.27, -1.5, -1.38], "Ga68": [-1.38, 1.29, 1.62], "As74": [0.18, -2.46, 2.63], "As61": [2.63, -2.65, 0.07], "As77": [2.67, -0.01, 2.66], "As59": [-2.78, 2.72, 0.03], "As41": [-2.77, -0.08, -2.79], "As44": [0.09, 2.8, -2.75], "As57": [-2.77, -2.84, -0.01], "As45": [2.88, -0.01, -2.82], "As76": [0.02, 2.91, 2.85], "As63": [2.89, 2.9, 0.04], "As42": [0.03, -2.92, -2.9], "As73": [-2.9, -0.04, 3.09], "Ga65": [-4.12, -1.33, 1.35], "Ga87": [1.33, 1.32, 4.17], "Ga66": [-1.3, -4.11, 1.52], "Ga82": [-1.01, -1.18, 4.32], "Ga54": [4.24, -1.49, -1.34], "Ga53": [1.52, -4.21, -1.41], "Ga72": [4.22, 1.45, 1.5], "Ga85": [1.61, -3.62, 4.23], "Ga86": [4.19, -1.39, 3.9], "Ga70": [4.05, -4.18, 1.38]}}, "change of HSE06's formation energy in a cell of twice the area, eV": 0.1, "higher_forms_without_the_electronic_search": {"r²SCAN": [{"eV_higher": 0.25, "net_spin_moment_mu_B": 0, "new_bonds_angstrom": {"Ga50–Ga55": 2.42, "Ga50–Ga68": 2.39, "Ga50–Ga69": 2.4}, "broken_bonds_angstrom": {"As41–Ga50": 3.84, "As42–Ga50": 3.92, "Ga50–As57": 3.71}}, {"eV_higher": 0.31, "net_spin_moment_mu_B": 0, "new_bonds_angstrom": {"Ga50–Ga69": 2.4, "Ga55–As61": 2.44, "Ga55–Ga69": 2.39, "Ga55–As74": 2.51, "Ga55–As77": 2.5, "Ga68–Ga69": 2.4}, "broken_bonds_angstrom": {"As44–Ga55": 5.81, "As45–Ga55": 4.33, "Ga55–As63": 4.41, "As61–Ga69": 4.07, "Ga69–As74": 3.81, "Ga69–As77": 4.07}}, {"eV_higher": 0.8, "net_spin_moment_mu_B": 0, "new_bonds_angstrom": {"Ga50–Ga55": 2.83, "Ga55–Ga69": 2.8, "Hf189–O204": 2.5}}]}}], "to_add_to_HSE06's_formation_energies_eV": {"with As from GaAs that is in equilibrium with the element Ga": -0.93}, "agreement_of_the_functionals": {"formation_energies_of_one_sign": "7 of 7"}, "run_times": ["r²SCAN relaxation in our DFT code (215 atoms): 188 s on 16 vCPUs (AMD EPYC).", "search of the defect's forms with the learned potential PET-MAD, 2 runs (214 atoms): 169 to 175 s each on 16 vCPUs (Intel Xeon).", "r²SCAN single point with a search for lower states in our DFT code (215 atoms): 187 s on 32 vCPUs (AMD EPYC).", "r²SCAN rough single points on the proposed forms in our DFT code, 5 runs (214 atoms): 155 to 581 s each on 16 vCPUs (AMD EPYC, AMD EPYC 9755, Intel Xeon).", "r²SCAN relaxation in our DFT code, 59 runs (214 to 215 atoms): 14 to 44 s each on one H100.", "relaxations with a learned potential, and not DFT, 14 runs (214 atoms): 6 to 18 s each on one shared H100.", "r²SCAN single point with a search for lower states in our DFT code, 7 runs (214 atoms): 18 to 28 s each on one H100.", "HSE06 relaxation in our DFT code (215 atoms): 30 s on one H200.", "HSE06 single point with a search for lower states in our DFT code (215 atoms): 75 s on one H200.", "HSE06 relaxation in our DFT code, 21 runs (214 to 430 atoms): 25 to 168 s each on one H100.", "HSE06 single point with a search for lower states in our DFT code, 18 runs (214 atoms): 56 to 97 s each on one H100.", "HISS single point with a search for lower states in our DFT code, 7 runs (214 atoms): 74 to 92 s each on one H100.", "HISS single point with a search for lower states in our DFT code (215 atoms): 84 s on one H200.", "TASK single point with a search for lower states in our DFT code, 7 runs (214 atoms): 18 to 32 s each on one H100.", "TASK single point with a search for lower states in our DFT code (215 atoms): 180 s on 32 vCPUs (AMD EPYC)."]}